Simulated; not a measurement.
{"property": "migration barrier of a dopant or an impurity", "host": "GeO2", "host_structure": "rutile", "guest": "P", "defect": "interstitial P", "charge": 3, "unpaired_electrons": 0, "choice_of_charge": "A rough first look in r²SCAN tried the charges +5, +3, +1 and −1. This one was taken as the lowest of those over part of the gap. It needn't be the stable one at a given Fermi level.", "definition": "The highest point of the lowest path that was found on which the guest can travel without end in at least one direction, counted from the defect's lowest form (a form is a relaxed local minimum), at a fixed charge and spin. As for diffusion in equilibrium, the path needn't pass through that form, though a guest that starts there has to get out of it first. The guest may take a host atom's site while that atom stays beside it (within 3.3 Å for the lowest form, unless the path has a lower one, and about 4.7 Å on the way, or 0.3 Å more in the larger cell). It leaves out the energy to form the defect, and any trapping at others.", "method": "Plane-wave PAW DFT in our DFT code, on the host's r²SCAN lattice, with the supercell fixed and all atoms free. Forms were relaxed from many starts and joined by climbing-image elastic bands, in r²SCAN at 420 eV, in 96 sites with one mean-value k-point. The search then went on from its low forms and hops in 288 sites with one mean-value k-point. In all it took 126 relaxations and 139 bands in r²SCAN. r²SCAN's barrier is from single points on the deciding structures, at 520 eV with 2×2×2 k-points. HSE06's adds to each of those the change from r²SCAN to HSE06 in the 96-site cell, where both relaxed the forms and the bands. HSE06 had no search of its own. The barrier has no spin polarisation. Single points at 420 eV, with the searches' k-points, then tested the lowest form and the highest saddle against r²SCAN's triplet and, if that lay under 2.5 eV above, against a start with opposite spins. Warnings about magnetism can come from those. A charged cell has a uniform background, and no correction, which would nearly cancel in a barrier. There is no zero-point, thermal, spin–orbit or added dispersion term.", "known_errors": "Against measured barriers of interstitials, r²SCAN missed 13 in covalent semiconductors, mostly silicon, by 0.11 eV on average (at worst 0.75 too low); 5 of H, Li and He in TiO₂, SnO₂ and In₂O₃ by 0.42 eV on average (at worst 1.15 too low); and 10 loosely measured ones, most in nitrides, by 0.43 eV on average (at worst 1.15 too low). HSE06 did about as well. None was of a halogen or in HfO₂, ZrO₂ or Al₂O₃, and a measured barrier can include trapping or be along a harder direction. The search can miss a lower form or path. A second one, with other random starts and twice the effort, moved 3 of 97 barriers by over 0.1 eV. VASP, on the same structures, came within 0.02 eV of 18 r²SCAN barriers of closed-shell defects in hosts with a gap, on average, and 0.11 at worst.", "migration_barrier_eV": {"r2SCAN": 3.0, "HSE06": 2.94}, "r2SCAN_barrier_is_for_travel": "in all three dimensions", "directions": {"about": "These are r²SCAN's as relaxed, and those by extent count from form A. Directions and planes are in the conventional cell, and stand for their equivalents, which together may span more dimensions than one path does. All but the lowest had a lighter search, and so are upper bounds.", "r2SCAN_barriers_by_extent_of_travel_eV": {"in all three dimensions": 3.0}}, "path": {"about": "Structures and energies here are r²SCAN's as relaxed, before the final single points, and energies count from form A. A letter stands for all of a form's copies by symmetry, and a hop may be taken either way. Up to five of the lowest forms are listed, with those on the path. Other atoms than those named may lie well off their sites.", "forms": {"A": {"r2SCAN_energy_eV": 0.0, "is": "P 0.8 Å from a site of Ge, with a displaced Ge atom 2.1 Å from it. Nearest to the guest are 3 O at 1.56 Å."}, "B": {"r2SCAN_energy_eV": 1.61, "is": "P on a site of Ge, with a displaced Ge atom 3.1 Å from it. Nearest to the guest are 6 O at 1.68 to 1.82 Å."}, "C": {"r2SCAN_energy_eV": 1.65, "is": "P on a site of Ge, with a displaced Ge atom 2.8 Å from it. Nearest to the guest are 6 O at 1.66 to 1.89 Å."}, "D": {"r2SCAN_energy_eV": 2.06, "is": "P between the sites, with a displaced Ge atom 3.2 Å from it. Nearest to the guest are 4 O at 1.52 to 1.60 Å."}, "E": {"r2SCAN_energy_eV": 2.28, "is": "P between the sites. Nearest to the guest are 4 O at 1.59 to 1.81 Å."}, "F": {"r2SCAN_energy_eV": 2.47, "is": "P between the sites. Nearest to the guest are 3 O at 1.62 to 1.65 Å."}, "G": {"r2SCAN_energy_eV": 2.49, "is": "P between the sites. Nearest to the guest are 3 O at 1.55 to 1.62 Å."}, "H": {"r2SCAN_energy_eV": 2.55, "is": "P between the sites. Nearest to the guest are 4 O at 1.61 to 1.73 Å."}}, "hops": [{"hop": 1, "between": ["A", "E"], "largest_moves": "P by 1.1 Å and Ge by 1.1 Å", "r2SCAN_energies_along_it_eV": [0.0, 0.18, 1.26, 2.3, 2.28]}, {"hop": 2, "between": ["E", "H"], "largest_moves": "Ge by 0.9 Å and P by 0.9 Å", "r2SCAN_energies_along_it_eV": [2.28, 3.0, 2.97, 2.84, 2.55], "is_the_highest": true}, {"hop": 3, "between": ["G", "H"], "largest_moves": "O by 0.6 Å", "r2SCAN_energies_along_it_eV": [2.49, 2.55, 2.62, 2.58, 2.55]}, {"hop": 4, "between": ["F", "G"], "largest_moves": "O by 0.7 Å and P by 0.4 Å", "r2SCAN_energies_along_it_eV": [2.47, 2.56, 2.58, 2.54, 2.49]}], "a_sequence_of_hops_that_repeats": [1, 2, 3, 4, 4, 3, 2, 1], "at_the_highest_saddle": "Nearest to the guest are 4 O at 1.63 to 1.77 Å and 1 O at 1.99 Å."}, "r2SCAN_as_relaxed_by_sites_in_the_supercell_eV": {"96": 2.98, "288": 3.0, "96, for the larger cell's form and saddle": 2.98}, "structures": {"about": "The cells are the host's r²SCAN ones. The atoms are those within 4.5 Å of the guest, in Å from it, as r²SCAN relaxed them. The saddle needn't lie beside the lowest form.", "space_group": "P4_2/mnm (136)", "conventional_cell_ang": [[4.41, 0.0, 0.0], [0.0, 4.41, 0.0], [0.0, 0.0, 2.87]], "supercell_ang": [[8.821, 8.821, 8.609], [8.821, -8.821, -8.609], [-8.821, 8.821, -8.609]], "lowest_form": ["P 0.00 0.00 0.00", "O -1.38 0.71 0.00", "O 0.72 0.20 1.37", "O 0.72 0.20 -1.37", "Ge -0.38 -2.11 0.00", "O 1.23 2.25 0.00", "O -1.07 -1.83 1.64", "O -1.07 -1.83 -1.64", "O 1.37 -2.31 0.00", "O 2.96 0.57 0.00", "Ge 2.21 1.51 -1.45", "Ge 2.21 1.51 1.45", "Ge -0.16 -0.86 2.94", "Ge -0.16 -0.86 -2.94", "Ge -2.39 1.49 -1.49", "Ge -2.39 1.49 1.49", "O -1.45 0.53 2.84", "O -1.45 0.53 -2.84", "O -0.98 2.76 1.44", "O -0.98 2.76 -1.44", "Ge -0.13 3.66 0.00", "O 1.25 -2.14 2.82", "O 1.25 -2.14 -2.82", "O -3.16 -2.18 0.00", "O 1.26 2.27 2.86", "O 1.26 2.27 -2.86", "O -3.62 0.04 1.43", "O -3.62 0.04 -1.43", "O -3.19 2.26 0.00", "O -1.35 -3.72 0.00", "Ge 2.22 -3.10 1.46", "Ge 2.22 -3.10 -1.46", "O 3.46 -1.68 1.42", "O 3.46 -1.68 -1.42", "O 2.93 0.53 2.85", "O 2.93 0.53 -2.85", "Ge -2.51 -3.08 1.54", "Ge -2.51 -3.08 -1.54", "O 0.73 0.03 -4.28", "O 0.73 0.03 4.28", "Ge 4.34 -0.81 0.00"], "highest_saddle": ["P 0.00 0.00 0.00", "O -1.14 0.61 0.99", "O 1.46 0.16 -0.85", "O -1.20 -1.03 -0.78", "O 0.62 -1.59 0.50", "O 1.13 0.41 1.58", "Ge -0.19 2.00 -0.97", "Ge 2.53 -0.52 0.54", "Ge -2.62 -0.50 0.69", "Ge -0.12 1.88 2.07", "O -1.05 0.95 -2.43", "O 0.65 2.72 0.59", "Ge -0.06 -2.81 -0.92", "O -1.62 -1.46 2.05", "O 0.78 -1.85 -2.30", "Ge 2.21 -0.57 -2.38", "O -3.17 0.39 -0.84", "Ge -2.36 -0.37 -2.35", "Ge -0.21 -2.71 2.04", "O 3.08 -1.45 -0.90", "O 0.77 2.59 -2.35", "O -1.56 3.12 -0.87", "O -0.97 -3.48 0.53", "O -0.93 0.87 3.45", "O 3.56 0.91 0.55", "O 2.95 -1.37 2.03", "O 0.70 -1.76 3.39", "O -3.32 0.35 2.10", "O 1.26 0.35 -3.72", "O -1.51 3.08 2.00", "Ge 2.12 -0.52 3.47", "Ge -0.11 1.71 -3.79", "O -3.71 -1.89 0.55", "O -1.46 -1.30 -3.72", "Ge -2.33 -0.49 3.48", "O 3.46 0.85 -2.29", "O -1.01 -3.49 -2.30", "O 1.29 -4.01 -0.85", "O 2.94 3.06 -0.86", "O 0.79 2.58 3.46"]}, "warnings_in_any_run_including_those_set_aside": {"cutoff_below_recommended": "The cutoff of 420 eV is below the recommended 500 eV.", "neb_end_point": "The last end point is at least 0.417 eV higher than another geometry on the same side of the energy maximum, so the barrier from this end point is underestimated.", "lost_moment": "An atom or the cell lost its initial magnetic moment.", "gap_may_close": "At image 3 and the last end point: The band gap may be spurious or overestimated because this calculation uses exact exchange with too few k-points."}, "run_times": ["a first look at one charge, with several r²SCAN relaxations side by side, in our DFT code (97 atoms): 339 s on 16 vCPUs (AMD EPYC).", "a stretch of the search, which is many r²SCAN relaxations and elastic bands, in our DFT code, 7 runs (97 to 289 atoms): 219 to 7,328 s each on 16 vCPUs (AMD EPYC).", "r²SCAN single point, in our DFT code, 2 runs (97 atoms): 27 to 29 s each on 16 vCPUs (AMD EPYC).", "r²SCAN single point, at the higher cutoff and on the finer mesh, in our DFT code, 6 runs (289 atoms): 266 to 386 s each on 16 vCPUs (AMD EPYC).", "relaxations in r²SCAN and then in HSE06, in our DFT code (97 atoms): 86 s on 16 vCPUs (AMD EPYC).", "elastic bands in r²SCAN and then in HSE06, with their ends' relaxations, in our DFT code, 5 runs (97 atoms): 450 to 552 s each on 16 vCPUs (AMD EPYC).", "HSE06 single point, in our DFT code (97 atoms): 59 s on 16 vCPUs (AMD EPYC).", "r²SCAN single points that test a closed shell against spin-polarised states, in our DFT code, 3 runs (97 to 289 atoms): 75 to 504 s each on 16 vCPUs (AMD EPYC)."]}